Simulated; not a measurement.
{"formula": "C16H8O10V2", "space_group": "I4_122", "property": "orbital make-up of the electronic states", "method": {"name": "r²SCAN+rVV10, with Löwdin's projections of the states", "program": "our DFT code", "known_error": "In our tests on 61 crystals, our DFT code and VASP agreed within 0.05 eV on a centre and 1 point on a share nine times in ten, but another choice of orbitals often changes a share by 10 to 60% of itself, and typically moves a centre by 0.1 eV, or by 0.3 for an early metal's d and 0.7 for a metal's p."}, "notes": ["Our DFT code projects the states on free atoms' orbitals, made orthogonal by Löwdin's method, and our own script averages over energy, so counts and shares are approximate.", "A shell's centre is the mean energy of the middle 80% of its filled states, over all its element's atoms, and its marks are the means around their 10% and 90% points. Its count includes its share of the bonds, so a formally empty shell has one too.", "What a shell has below the lowest energy that is counted, as in the 2s bands of N, O and F, is left out, so its count can be short.", "Energies are from the valence-band top, and states are counted down to −12 eV. A shell may have gaps between its marks, so its centre is a mean and needn't be a level. Weight in a distant band can pull a mark far out, and the centre too.", "The shares of the highest filled and the lowest empty state are means over any states that are degenerate with them. Those within 0.3 eV can differ, since a flatter band nearby can outweigh that state.", "The rest of the states lies in shells that aren't named, such as most elements' outer s, or in no orbital, as between the atoms. Most metals' empty p shells aren't projected on, so their neighbours' counts and shares take in part of that weight.", "The remaining notes are on the crystal's structure and ground state.", "Without a U, the gap in r²SCAN+rVV10 of a compound with moments on an open d shell can be several times too narrow.", "r²SCAN+rVV10 can choose the wrong magnetic order, or give one to a crystal that really has none."], "structure": {"cell": {"a": 15.106, "c": 12.076}, "sites": [["V", "8e", 0.1896, 0.8104, 0], ["H", "8c", 0, 0, 0.1165], ["H", "8f", 0.6874, 0.25, 0.125], ["H", "16g", 0.0664, 0.6258, 0.8276], ["C", "8c", 0, 0, 0.2061], ["C", "8c", 0, 0, 0.439], ["C", "16g", 0.0382, 0.5695, 0.8703], ["C", "16g", 0.0403, 0.5684, 0.9856], ["C", "16g", 0.0886, 0.64, 0.0449], ["O", "8f", 0.7512, 0.25, 0.125], ["O", "16g", 0.103, 0.7108, -0.0078], ["O", "16g", 0.1138, 0.6234, 0.1423]], "relaxed_in": "r²SCAN+rVV10", "starting_structure": "a measured one from the Crystallography Open Database"}, "values": {"filled_shells": {"V 3d": {"electrons_per_atom": 3.1, "centre_eV": -2.24, "lower_mark_eV": -7.8, "upper_mark_eV": -0.1}, "H 1s": {"electrons_per_atom": 0.5, "centre_eV": -6.71, "lower_mark_eV": -9.0, "upper_mark_eV": -4.5}, "C 2p": {"electrons_per_atom": 2.4, "centre_eV": -5.81, "lower_mark_eV": -9.4, "upper_mark_eV": -2.2}, "O 2p": {"electrons_per_atom": 4.7, "centre_eV": -5.03, "lower_mark_eV": -8.7, "upper_mark_eV": -2.6}}, "shares_within_0.3_eV_of_the_valence_band_top_percent": {"V 3d": 80, "O 2p": 13, "C 2p": 5, "H 1s": 1, "the rest": 2}, "shares_within_0.3_eV_of_the_conduction_band_bottom_percent": {"V 3d": 81, "O 2p": 10, "C 2p": 7, "the rest": 2}, "shares_of_the_highest_filled_state_percent": {"V 3d": 76, "O 2p": 16, "C 2p": 7, "the rest": 1}, "shares_of_the_lowest_empty_state_percent": {"V 3d": 81, "C 2p": 9, "O 2p": 8, "the rest": 2}}, "ground_state": {"method": "r²SCAN+rVV10", "program": "our DFT code", "energy_above_hull_meV_per_atom": 175, "magnetic_order": "antiferromagnetic"}, "run_times": {"this_property": ["Our DFT code, r²SCAN+rVV10 single point with density of states (72 atoms, 3×3×3 k-mesh, 6×6×6 k-mesh for the density of states, spin-polarised): 20 min on 16 vCPUs (AMD EPYC)."]}}